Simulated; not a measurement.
{"formula": "Ag3VO4", "space_group": "I-42m", "property": "Seebeck coefficient against doping and temperature", "of": {"carriers": "electrons"}, "method": {"name": "Boltzmann equation at a constant relaxation time, on HSE06's bands with spin–orbit coupling, as our own script fitted them to its levels and r²SCAN's", "program": "The DFT code and BoltzTraP2 26.3.1", "known_error": "In our tests on 16 doped crystals with gaps under 1 eV in r²SCAN, it missed 66 measured coefficients by 20 μV/K in the median, and nine in ten by under 70."}, "notes": ["BoltzTraP2 interpolated the bands from 117 k-points that symmetry leaves distinct, and misses further points near the edges by about 1 meV.", "Each mass is that of one parabolic band with as many electrons and the same conductivity or Seebeck coefficient.", "The values without an axis are for grains of all orientations side by side.", "While one sign of carrier conducts, the coefficient depends on how the relaxation time changes with energy, and not on its length. The second set of values has scattering in proportion to the density of states, which in doped crystals missed measurements by more, nearly always falling short, and sometimes had the wrong sign.", "The highest power factor is sought among the dopings of 10¹⁷ to 10²¹ per cm³ that give the coefficient the carriers' own sign, and leave the Fermi level within 0.5 eV of the gap.", "Doping only moves the Fermi level in the static crystal's bands, which is crude at 10²¹ per cm³. Phonon drag and polarons are left out, and whether the crystal can be so doped or so heated isn't calculated.", "The remaining notes are on the crystal's structure and ground state.", "A real form can lie above another if it is made at high pressure or temperature. DFT can also misrank two forms, as r²SCAN puts rutile above anatase, and hcp Co above bcc.", "r²SCAN puts Cu's and Ag's filled d levels too high, so such a compound's gap is typically 0.8 to 1.5 eV too narrow, and can close."], "caution": "Some of these results are doubtful; see the notes after them.", "structure": {"cell": {"a": 4.975, "c": 9.804}, "sites": [["Ag", "2a", 0, 0, 0], ["Ag", "4d", 0, 0.5, 0.25], ["V", "2b", 0, 0, 0.5], ["O", "8i", 0.2003, 0.2003, 0.3988]], "relaxed_in": "r²SCAN", "starting_structure": "a measured one from the Crystallography Open Database"}, "values": {"net_doping_per_cm3": [1e+18, 1e+19, 1e+20, 1e+21], "seebeck_coefficient_microvolt_per_K": {"300 K": [-444, -250, -90, null], "600 K": [-534, -337, -155, null], "900 K": [-587, -389, -200, -61]}, "seebeck_coefficient_with_scattering_by_density_of_states_microvolt_per_K": {"300 K": [-396, -206, -63, null], "600 K": [-487, -292, -117, null], "900 K": [-539, -342, -158, -35]}, "seebeck_coefficient_by_axis_microvolt_per_K": {"a": {"300 K": [-444, -250, -90, null], "600 K": [-534, -337, -155, null], "900 K": [-587, -389, -200, -61]}, "c": {"300 K": [-444, -250, -90, null], "600 K": [-534, -337, -155, null], "900 K": [-587, -389, -200, -62]}}, "conductivity_over_relaxation_time_1e18_per_ohm_m_s": {"300 K": [0.041, 0.41, 4.0, null], "600 K": [0.04, 0.4, 4.0, null], "900 K": [0.04, 0.4, 3.9, 36]}, "conductivity_over_relaxation_time_by_axis_1e18_per_ohm_m_s": {"a": {"300 K": [0.041, 0.41, 4.0, null], "600 K": [0.04, 0.4, 4.0, null], "900 K": [0.04, 0.4, 3.9, 36]}, "c": {"300 K": [0.041, 0.41, 4.0, null], "600 K": [0.04, 0.4, 4.0, null], "900 K": [0.04, 0.4, 3.9, 36]}}, "fermi_level_above_the_conduction_band_bottom_eV": {"300 K": [-0.07, 0.0, 0.11, null], "600 K": [-0.19, -0.07, 0.09, null], "900 K": [-0.33, -0.15, 0.06, 0.49]}, "conductivity_mass_in_electron_masses": {"300 K": [0.69, 0.69, 0.7, null], "600 K": [0.7, 0.7, 0.71, null], "900 K": [0.71, 0.71, 0.72, 0.78]}, "seebeck_mass_in_electron_masses": {"300 K": [0.68, 0.68, 0.68, null], "600 K": [0.68, 0.68, 0.69, null], "900 K": [0.69, 0.69, 0.69, 0.7]}, "highest_power_factor_over_relaxation_time_1e10_W_per_m_K2_s": {"300 K": 3.5, "600 K": 9.7, "900 K": 17}, "doping_at_that_power_factor_per_cm3": {"300 K": 5e+19, "600 K": 1e+20, "900 K": 3e+20}, "seebeck_coefficient_at_that_power_factor_microvolt_per_K": {"300 K": -130, "600 K": -132, "900 K": -134}, "gap_of_these_bands_eV": 1.98}, "ground_state": {"method": "r²SCAN", "program": "dft", "energy_above_hull_meV_per_atom": 37, "magnetic_order": "none"}, "notes_on_the_results": {"notes": ["The bands are r²SCAN's, corrected by a fit to HSE06's own levels at 49 k-points. Near the edges the fit misses a point that is left out of it by about 1 meV, on average.", "The bands have a gap of 1.98 eV, against a gap of 0.83 eV in r²SCAN with spin–orbit coupling.", "Within 0.3 eV of their bottom, the conduction bands have minima at Γ (one valley).", "A null Seebeck coefficient at one doping is where the Fermi level would lie over 0.5 eV beyond the gap, which wasn't calculated.", "The remaining notes are on the crystal's structure and ground state.", "The crystal lies 37 meV per atom above another structure of this formula, a measured one (COD 4001677) in space group C2/c."]}, "run_times": {"this_property": ["r²SCAN+SOC single point with band energies, 2 runs (8 atoms, 147 k-points): 11 s (bands at 48 k-points) and 18 s (bands at 109 k-points) on 16 vCPUs (AMD EPYC).", "r²SCAN+SOC single point with band energies (8 atoms, 147 k-points, bands at 8 k-points): 18 s on 4 vCPUs (AMD EPYC).", "Gaussian-process model of a hybrid's correction to the bands, 3 runs: 1 to 2 s each on 4 vCPUs (AMD EPYC), summing to 5 s.", "HSE06+SOC single point with band energies, 2 runs (8 atoms, 32 k-points, light settings): 41 s (bands at 18 k-points) and 60 s (bands at 23 k-points) on 16 vCPUs (AMD EPYC).", "BoltzTraP2, band interpolation and Boltzmann transport (8 atoms, 14 bands, 117 irreducible k-points): 10 s on 4 vCPUs (AMD EPYC).", "BoltzTraP2, band interpolation and search for valleys (8 atoms, 14 bands, 117 irreducible k-points): 3 s on 4 vCPUs (AMD EPYC).", "Together these used 37 vCPU-minutes."]}}